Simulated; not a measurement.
{"formula": "Ba4Cu2O7", "space_group": "P2_1/c", "property": "surface energy and band edges", "of": {"face": "(0 0 1)", "termination": "O, with Ba at 0.19 Å, O at 0.40 Å and Cu at 1.11 Å beneath it as cut"}, "method": {"name": "r²SCAN on a slab, with HSE06 for the band edges that are marked so", "program": "dft", "known_error": "In our tests on ten faces, ionisation energies were on average 0.4 eV off in HSE06 and 0.8 in r²SCAN, and up to 1.1 and 1.7 too low (MgO), and seven faces' affinities 0.3 and 0.4 eV off on average, and up to 0.9 and 1.2; the surface energy is untested."}, "notes": ["The band edges are the crystal's own, and leave out the face's states in the gap.", "The cut breaks 24.9 Ba–O (2.69 to 2.90 Å) and 5.0 Cu–O (2.37 Å) bonds per nm², for the two new faces together.", "The slab is bare and stoichiometric. A learned potential (PET-OMat) chose its cut and starting positions, from which r²SCAN relaxed it, with its middle held. A reconstruction may have been missed.", "The remaining notes are on the crystal's structure and ground state.", "In our tests on oxides and fluorides of Cu or Ag that is beyond divalent, the gap in r²SCAN was typically 45 to 65% narrower than HSE06's, which may itself be too wide."], "structure": {"cell": {"a": 7.016, "b": 5.73, "c": 11.353, "beta": 113.91}, "sites": [["Ba", "4e", 0.2869, 0.2407, 0.9387], ["Ba", "4e", 0.2871, 0.7361, 0.7051], ["Cu", "4e", 0.0002, 0.7451, 0.3838], ["O", "2a", 0, 0, 0], ["O", "4e", -0.0001, 0.0201, 0.7232], ["O", "4e", 0.2938, 0.2399, 0.6851], ["O", "4e", 0.2943, 0.743, 0.9616]], "relaxed_in": "r²SCAN", "starting_structure": "a guess, made by putting other elements into another crystal's structure, and relaxing or resizing it with learned potentials", "slab": {"atoms": 52, "thickness_A": 20.8, "surface_cell": {"a": 5.73, "b": 7.02, "gamma": 90.0}}}, "values": {"surface_energy_J_per_m2": 0.82, "ionisation_energy_eV": 4.16, "electron_affinity_eV": 3.12, "ionisation_energy_hse06_eV": 4.87, "electron_affinity_hse06_eV": 2.71, "gap_at_face_eV": 0.77, "filled_surface_states_above_valence_top_eV": 0.27, "tensile_surface_stress_averaged_over_directions_N_per_m": 0.6, "outer_atoms_move_out_from_slab_middle_A": {"O": -0.29}}, "ground_state": {"method": "r²SCAN", "program": "dft", "energy_above_hull_meV_per_atom": 0, "magnetic_order": "none"}, "run_times": {"this_property": ["The learned potential PET-OMat, first guess at the structure, which DFT may not use (26 atoms): 10 s on 4 vCPUs (AMD EPYC).", "The learned potential PET-OMat, screening and relaxations of candidate slabs, 4 runs: from 70 s (at most 128 atoms, 1 face) to 6.2 min (at most 128 atoms, 15 faces) on 16 vCPUs (AMD EPYC), summing to 11 min.", "r²SCAN relaxation in a fixed cell, 6 runs (cell with vacuum): from 26 s (26 atoms, 9 k-points, 5 steps) to 2.3 min (78 atoms, 12 k-points, 5 steps) on 16 vCPUs (AMD EPYC), summing to 5.8 min.", "r²SCAN single point, 10 runs: from 12 s (26 atoms, 75 k-points) to 82 s (78 atoms, 15 k-points, cell with vacuum) on 16 vCPUs (AMD EPYC), summing to 5.9 min.", "r²SCAN single point, 2 runs (26 atoms): 24 s (32 k-points) and 36 s (9 k-points, cell with vacuum) on 4 vCPUs (AMD EPYC).", "r²SCAN single point with band energies, 3 runs (cell with vacuum): from 81 s (78 atoms, 8 k-points, bands at 18 k-points) to 2.8 min (78 atoms, 15 k-points, bands at 18 k-points) on 16 vCPUs (AMD EPYC), summing to 6.2 min.", "r²SCAN single point with band energies, 2 runs (26 atoms, bands at 1 k-point): 16 s (18 k-points) and 25 s (36 k-points) on 4 vCPUs (AMD EPYC).", "HSE06 single point with band energies (26 atoms, 36 k-points, bands at 4 k-points): 34 s on 32 vCPUs (AMD EPYC).", "HSE06 single point, 3 runs (cell with vacuum): from 7.5 min (26 atoms, 9 k-points) to 2.6 h (52 atoms, 6 k-points) on 16 vCPUs (AMD EPYC), summing to 4.4 h.", "Together these used 78 vCPU-hours.", "These runs were for 3 cuts of its faces together."]}}